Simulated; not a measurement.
{"formula": "Y5Ga2Sb2", "space_group": "Cmce", "property": "relaxed structure and formation energy", "method": {"name": "r²SCAN+rVV10", "program": "dft", "known_error": "On compounds with a large volume per atom in our tests, it missed measured formation enthalpies by 0.06 eV per atom and volumes by 1.7% on average. Its competing phases and elements may have used any of our builds. Put on one zero, their energies agreed within 0.13 meV per atom in nine of ten, but about one magnetic run in fifty ended in another state."}, "notes": ["A learned potential took the relaxation's first steps, and DFT finished it. No distortion of lower symmetry was looked for, except any that an order of spins or orbitals brings, so the crystal may be unstable against one.", "The values with spin–orbit coupling rest on a further run, with no atom moved and the spins started along c. All the others leave it out.", "The hull is built from a list of measured and predicted phases of these elements, in the same method. Most of those were relaxed by a learned potential and then loosely by DFT, which in a few left the potential's cell as it was.", "In our tests the cohesive energies of 22 transition metals missed by 0.4 eV per atom on average, and a compound carries its elements' errors in proportion.", "The states at the Fermi level are averaged over about 0.1 eV.", "A label such as Y1 counts that element's sites, in the structure's order.", "Our list of phases has no other structure of this formula, so none was compared."], "caution": "Some of these results are doubtful; see the notes after them.", "values": {"formation_energy_eV_per_atom": -1.025, "energy_above_hull_meV_per_atom": 0, "cohesive_energy_eV_per_atom": 4.73, "band_gap_eV": 0.0, "states_at_fermi_level_per_eV_per_atom": 0.34, "unenhanced_sommerfeld_coefficient_mJ_per_K2_per_mol_of_atoms": 0.81, "density_g_per_cm3": 5.76, "volume_Å3_per_atom": 26.52, "magnetic_order": "ferromagnetic", "kind_of_order_is_decided_in_this_method": true, "net_moment_μB_per_formula_unit": 0.97, "formation_energy_with_spin_orbit_eV_per_atom": -1.025, "band_gap_with_spin_orbit_eV": 0.0, "dimensions_of_bonding": 3, "is_polar": false, "nearest_neighbours_Å": {"Ga–Ga": 2.77, "Y–Ga": 3.05, "Y–Sb": 3.13}, "neighbours": {"Y1": "4 Ga (2 at 3.13 and 2 at 3.14 Å), 2 Sb at 3.13 Å and 8 Y (4 at 3.54 and 4 at 3.55 Å)", "Y2": "3 Ga (1 at 3.05, 1 at 3.06 and 1 at 3.07 Å), 3 Sb (1 at 3.14, 1 at 3.15 and 1 at 3.17 Å) and 5 Y at 3.54 to 3.96 Å", "Ga": "1 Ga at 2.77 Å and 8 Y at 3.05 to 3.14 Å", "Sb": "7 Y at 3.13 to 3.17 Å"}, "lowest_mixture_of_other_formulas": [{"formula": "Y5GaSb2", "space_group": "Pnma", "share_of_atoms": 0.444, "formation_energy_eV_per_atom": -0.97, "structure_is_by_analogy": true}, {"formula": "YGa", "space_group": "Cmcm", "share_of_atoms": 0.333, "formation_energy_eV_per_atom": -0.773, "structure_is_from": "the Materials Project"}, {"formula": "YSb", "space_group": "Fm-3m", "share_of_atoms": 0.222, "formation_energy_eV_per_atom": -1.405, "structure_is_from": "the Materials Project"}], "energy_above_that_mixture_meV_per_atom": -23}, "structure": {"cell": {"a": 15.262, "b": 7.907, "c": 7.912}, "sites": [["Y", "4a", 0, 0, 0], ["Y", "16g", 0.1298, 0.1695, 0.332], ["Ga", "8f", 0, 0.1242, 0.6233], ["Sb", "8d", 0.2054, 0, 0]], "relaxed_in": "r²SCAN+rVV10", "before_relaxation": {"source": "a calculated one from the Alexandria database", "space_group": "Cmce", "cell": {"a": 15.397, "b": 7.937, "c": 7.936}, "sites": [["Y", "4a", 0, 0, 0], ["Y", "16g", 0.1309, 0.1704, 0.3312], ["Ga", "8f", 0, 0.1243, 0.6233], ["Sb", "8d", 0.2056, 0, 0]]}}, "notes_on_the_results": {"notes": ["The formation energy is relative to hcp Y (ferromagnetic in r²SCAN+rVV10, unlike the real metal; the moments lower that metal by about 40 meV per Y atom), α-Ga and rhombohedral Sb.", "The relaxed crystal is itself among the listed phases, one from Alexandria.", "DFT often gives a metal weak moments that the real one lacks, so this one's may not be real."]}, "run_times": {"relaxation_and_ground_state": ["The learned potential PET-MAD, first guess at the structure, which DFT may not use (18 atoms): 12 s on 4 vCPUs (Intel Xeon).", "r²SCAN+rVV10 single point (18 atoms, 16 k-points, spin-polarised): 20 s on 4 vCPUs (AMD EPYC).", "r²SCAN+rVV10 single point, 10 runs (18 atoms): from 8 s (90 k-points, light settings) to 71 s (90 k-points, spin-polarised, light settings) on 16 vCPUs (AMD EPYC), summing to 5.1 min.", "r²SCAN+rVV10 relaxation, 2 runs (18 atoms, 90 k-points): 21 s (4 steps) and 38 s (spin-polarised, 5 steps) on 16 vCPUs (AMD EPYC).", "r²SCAN+rVV10 single point with band energies, 4 runs (18 atoms, 200 k-points, spin-polarised): from 42 s (bands at 17 k-points) to 65 s (bands at 122 k-points) on 16 vCPUs (AMD EPYC), summing to 3.5 min.", "r²SCAN+rVV10 single point with density of states (18 atoms, 36 k-points, 288-point k-mesh for the density of states, spin-polarised): 28 s on 16 vCPUs (AMD EPYC).", "r²SCAN+rVV10+SOC single point with density of states (18 atoms, 36 k-points, 288-point k-mesh for the density of states): 97 s on 16 vCPUs (AMD EPYC).", "Together these used 3.2 vCPU-hours."]}}